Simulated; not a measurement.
{"formula": "ThOs2B2", "space_group": "Fddd", "property": "surface energy and work function", "of": {"face": "(0 1 0)", "termination": "B, with ThOs2 at 0.60 Å beneath it as cut"}, "method": {"name": "r²SCAN on a slab", "program": "dft", "known_error": "In our r²SCAN tests, work functions were 0.2 eV too low on average and up to 0.7 (37 faces of 16 crystals), and five elements' mean surface energies within 21% of measurement; compounds' are untested."}, "notes": ["The surface stress is rough: in our test on one face of a metal, it went from 0.8 to 1.9 N/m with the mesh and the thickness.", "The slab is bare and stoichiometric. A learned potential (PET-OMat) chose its cut and starting positions, from which r²SCAN relaxed it. A reconstruction may have been missed, and no other thickness was tried.", "The values leave out spin–orbit coupling."], "structure": {"origin_choice": 2, "cell": {"a": 6.6, "b": 9.075, "c": 10.123}, "sites": [["Th", "8a", 0.125, 0.125, 0.125], ["Os", "16g", 0.125, 0.125, 0.4875], ["B", "16f", 0.125, 0.4418, 0.125]], "relaxed_in": "r²SCAN", "starting_structure": "a calculated one from the Materials Project", "slab": {"atoms": 30, "thickness_A": 13.6, "surface_cell": {"a": 6.04, "b": 6.04, "gamma": 113.8}}}, "values": {"surface_energy_J_per_m2": 2.33, "work_function_eV": 4.17, "tensile_surface_stress_averaged_over_directions_N_per_m": 3.4, "outer_atoms_move_out_from_slab_middle_A": {"B": -0.17}}, "ground_state": {"method": "r²SCAN", "program": "dft", "energy_above_hull_meV_per_atom": 0, "magnetic_order": "none"}, "notes_on_the_results": {"notes": ["The cut breaks 12.0 Os–B (2.17 Å), 12.0 Th–Os (3.03 Å), 6.0 Os–Os (2.82 Å), 6.0 Th–B (2.87 Å) and 6.0 Th–Th (3.78 Å) bonds per nm², for the two new faces together."]}, "run_times": {"this_property": ["The learned potential PET-OMat, first guess at the structure, which DFT may not use (10 atoms): 10 s on 4 vCPUs (AMD EPYC).", "The learned potential PET-OMat, screening and relaxations of candidate slabs, 3 runs (at most 112 atoms): from 44 s (1 face) to 2.9 min (13 faces) on 16 vCPUs (Intel Xeon), summing to 4.8 min.", "r²SCAN relaxation in a fixed cell, 3 runs (30 atoms, cell with vacuum): from 39 s (42 k-points, 7 steps) to 45 s (49 k-points, 5 steps) on 16 vCPUs (AMD EPYC), summing to 2.1 min.", "r²SCAN single point, 6 runs: from 18 s (10 atoms, 1,215 k-points) to 57 s (30 atoms, 90 k-points, cell with vacuum) on 16 vCPUs (AMD EPYC), summing to 3.6 min.", "Together these used 2.8 vCPU-hours.", "These runs were for 3 cuts of its faces together."]}}